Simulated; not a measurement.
{"formula": "Ba3Rh2H12", "space_group": "P-3m1", "property": "spin–orbit splittings at the band edges", "method": {"name": "r²SCAN with spin–orbit coupling", "program": "dft", "known_error": "In our tests on 11 semiconductors with no atom heavier than tellurium, r²SCAN's split-off energies were typically 5% under the measured ones (in Carrier and Wei, arXiv:cond-mat/0403409), while its gaps are usually too narrow, and its spin splittings have had only one test against measurement (Sakano et al., arXiv:1205.3005)."}, "notes": ["The bands, and so the gap, were made self-consistent with spin–orbit coupling, with no atom moved.", "The crystal has an inversion, which with time reversal keeps every level twofold, so no band's spins are split.", "The remaining notes are on the crystal's structure and ground state.", "The gap in r²SCAN is typically 20 to 30% too narrow, by our tests."], "structure": {"cell": {"a": 5.466, "c": 8.887}, "sites": [["Ba", "1a", 0, 0, 0], ["Ba", "2d", "1/3", "2/3", 0.3598], ["Rh", "2d", "1/3", "2/3", 0.7593], ["H", "6i", 0.1872, 0.8128, 0.6528], ["H", "6i", 0.4723, 0.5277, 0.8703]], "relaxed_in": "r²SCAN", "starting_structure": "a guess, made by putting other elements into another crystal's structure, and relaxing or resizing it with learned potentials"}, "values": {"r²SCAN_gap_without_the_coupling_eV": 3.27, "r²SCAN_gap_with_the_coupling_eV": 3.26, "valence_top_at": "L", "conduction_bottom_at": "M", "valence_spin_splitting_meV": 0, "valence_spin_splitting_coefficient_α_eV_Å": 0, "conduction_spin_splitting_meV": 0, "conduction_spin_splitting_coefficient_α_eV_Å": 0}, "ground_state": {"method": "r²SCAN", "program": "dft", "energy_above_hull_meV_per_atom": 0, "magnetic_order": "none"}, "notes_on_the_results": {"notes": ["Without the coupling, neither edge is a threefold level that lies clear of the other bands, so no split-off energy is given."]}, "run_times": {"this_property": ["r²SCAN+SOC single point with band energies (17 atoms, 75 k-points, with a search for the band edges over many further k-points): 12 s on 16 vCPUs (AMD EPYC)."]}}